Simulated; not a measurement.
{"formula": "MgV2O4", "space_group": "I4_1/a", "property": "refractive index and optical absorption", "method": {"name": "r²SCAN+U by independent particles, moved to HSE06's gap, without excitons, local fields, phonons or spin–orbit coupling", "program": "dft", "known_error": "We have no test on magnets, and in our tests on 54 other crystals with direct gaps over 1.2 eV, it missed the refractive index measured below the gap by 3% on average."}, "notes": ["In a magnet one shift for all transitions is crude, and those within an ion's own shell, which colour many such crystals, are missing.", "The onsets share the error of HSE06's gap. In our tests on seven magnetic oxides of Ti or V, HSE06's gap was 0.9 to 2.2 eV wider than the measured one.", "The remaining notes are on the crystal's structure and ground state.", "In our tests on oxides, the gap in r²SCAN with a U missed measured ones by 0.5 eV on average, and was about as often too wide as too narrow.", "r²SCAN+U can choose the wrong magnetic order, or give one to a crystal that really has none.", "With a U, an order of the d orbitals can distort a crystal far more than it really does."], "values": {"refractive_index_at_long_wavelengths": 2.07, "electronic_permittivity": 4.29, "refractive_index_at_589_nm": 2.18, "refractive_index_at_589_nm_by_polarisation": {"across c": 2.13, "along c": 2.28}, "birefringence_at_long_wavelengths": 0.101, "birefringence_at_589_nm": 0.153, "abbe_number": 9.0, "onset_of_direct_absorption_at_1_per_μm_eV": 2.97, "onset_above_band_gap_eV": 0.17, "onset_of_direct_absorption_at_10_per_μm_eV": 3.0, "direct_absorption_at_589_nm_per_μm": 0, "efficiency_of_an_ideal_solar_cell_0.5_μm_thick_by_direct_absorption_percent": 4.2}, "structure": {"origin_choice": 2, "cell": {"a": 5.991, "c": 8.342}, "sites": [["Mg", "4a", 0, 0.25, 0.125], ["V", "8d", 0, 0, 0.5], ["O", "16f", 0.0083, 0.0189, 0.7396]], "relaxed_in": "r²SCAN+U (U = 1 eV on V)", "starting_structure": "a measured one from the Crystallography Open Database"}, "ground_state": {"method": "r²SCAN+U", "program": "dft", "energy_above_hull_meV_per_atom": 0, "magnetic_order": "antiferromagnetic"}, "notes_on_the_results": {"notes": ["Every transition is moved up by 1.41 eV, which makes the least direct gap 2.97 eV, as in HSE06. The band gap in HSE06 is 2.80 eV, and without phonons nothing is absorbed between the two.", "The transition across r²SCAN+U's least direct gap is weak: its Kane energy 2|p|²/m is 0.06 eV, as a mean over polarisations (0.00 across c and 0.18 along c). No transition at that point up to 3.0 eV higher has a mean Kane energy of 1 eV. But absorption is strong just above that gap, so the transition across the least direct gap doesn't describe the edge.", "The polarisations' onsets lie close together: their spread, from where one reaches 1 per μm to where all do, is 0.01 eV.", "Up to 10 eV, the mean ε₂, smoothed, has 5 peaks, of which the lowest in energy and the most prominent are 4.0 at 3.3 eV, 1.6 at 4.5 eV, 2.4 at 5.8 eV and 7.8 at 9.0 eV.", "Sunlight (AM1.5G) offers 3.1 mA/cm² above the band gap of 2.80 eV, of which a film 500 nm thick on a mirror, with no reflection at its front, absorbs 1.8. With only the radiative loss of a perfect absorber with that gap, a film's efficiency would be 4.2%.", "The remaining notes are on the crystal's structure and ground state.", "The crystal's relaxation began in space group Fd-3m with 14 atoms in the primitive cell, and didn't keep that symmetry."]}, "run_times": {"this_property": ["HSE06 single point with band energies (28 atoms, 32 k-points, bands at 2 k-points, spin-polarised): 6.6 min on 16 vCPUs (Intel Xeon).", "r²SCAN+U single point with independent-particle optics, 2 runs (28 atoms, 150 k-points, spin-polarised): 64 s (1 k-point for the optics, 78 empty bands) and 15 min (111 empty bands) on 16 vCPUs (AMD EPYC).", "Together these used 6.1 vCPU-hours."]}}